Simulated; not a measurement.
{"formula": "Ba2NF", "space_group": "R-3m", "property": "effective masses", "method": {"name": "r²SCAN without spin–orbit coupling or phonons, as the bare bands' conductivity masses, averaged over each edge's carriers at 300 K", "program": "The DFT code and BoltzTraP2 26.3.1"}, "notes": ["A carrier's mass is the harmonic mean over directions.", "The distance to the next band is the least at one k-point, among the states within 0.1 eV of the edge.", "Coordinates of k are in the reciprocal axes of the conventional cell.", "The remaining notes are on the crystal's structure and ground state.", "The gap in r²SCAN is typically 20 to 30% too narrow, by our tests."], "caution": "Some of these results are doubtful; see the notes after them.", "structure": {"cell": {"a": 3.995, "c": 19.915}, "sites": [["Ba", "6c", 0, 0, 0.2578], ["N", "3a", 0, 0, 0], ["F", "3b", 0, 0, 0.5]], "relaxed_in": "r²SCAN", "starting_structure": "a calculated one from the Materials Project"}, "values": {"electron_mass_mₑ": 0.57, "electron_masses_by_direction_mₑ": {"in the ab plane": 0.57, "along c": 0.56}, "electron_density_of_states_mass_mₑ": 1.3, "effective_density_of_conduction_states_at_300_K_per_cm3": 3.7e+19, "conduction_bottom_at": "zone-boundary point k = (0, 0.5, 1)", "distance_to_the_next_conduction_band_eV": 2.58, "hole_mass_mₑ": 4.5, "hole_masses_by_direction_mₑ": {"in the ab plane": 3.4, "along c": 13}, "hole_density_of_states_mass_mₑ": 13, "effective_density_of_valence_states_at_300_K_per_cm3": 1.1e+21, "valence_top_at": "zone-boundary point k = (0, 0.5, 1)", "distance_to_the_next_valence_band_eV": 0.1}, "ground_state": {"method": "r²SCAN", "program": "dft", "energy_above_hull_meV_per_atom": 0, "magnetic_order": "none"}, "notes_on_the_results": {"notes": ["The remaining notes are on the crystal's structure and ground state.", "Learned potentials relaxed some other structures of this formula and put them higher, and DFT didn't calculate them, so one may still be lower."], "on_the_method": {"known_error": "We have no test on bands as narrow as its holes', whose masses depend strongly on the functional, and whose real carriers often hop as small polarons, while in our tests the electrons' masses of 12 semiconductors were 8% off HSE06's."}}, "run_times": {"this_property": ["r²SCAN single point with band energies, 5 runs (4 atoms, 108 k-points): from 8 s (bands at 88 k-points) to 15 s (bands at 320 k-points) on 4 vCPUs, summing to 54 s.", "BoltzTraP2, band interpolation and Boltzmann transport (4 atoms, 4 bands, 517 irreducible k-points): 14 s on 4 vCPUs (AMD EPYC).", "Together these used 4.5 vCPU-minutes."]}}